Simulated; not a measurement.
{"formula": "Bi3MnSe6", "space_group": "R3", "property": "orbital make-up of the electronic states", "method": {"name": "r²SCAN+rVV10, with Löwdin's projections of the states", "program": "our DFT code", "known_error": "In our tests on 61 crystals, our DFT code and VASP agreed within 0.05 eV on a centre and 1 point on a share nine times in ten, but another choice of orbitals often changes a share by 10 to 60% of itself, and typically moves a centre by 0.1 eV, or by 0.3 for an early metal's d and 0.7 for a metal's p."}, "notes": ["Our DFT code projects the states on free atoms' orbitals, made orthogonal by Löwdin's method, and our own script averages over energy, so counts and shares are approximate.", "A shell's centre is the mean energy of the middle 80% of its filled states, over all its element's atoms, and its marks are the means around their 10% and 90% points. Its count includes its share of the bonds, so a formally empty shell has one too.", "Energies are from the Fermi level, and states are counted down to −12 eV, or −17 for Bi 6s, Bi 6p and Se 4p. A shell may have gaps between its marks, so its centre is a mean and needn't be a level. Weight in a distant band can pull a mark far out, and the centre too.", "Densities of states are of both spins, and are converged to about 5%, except beside narrow peaks and in dips. Those at the Fermi level are averaged over about 0.1 eV, so beside a steep edge they take in its tail.", "The rest of the states lies in shells that aren't named, such as most elements' outer s, or in no orbital, as between the atoms. Most metals' empty p shells aren't projected on, so their neighbours' counts and shares take in part of that weight.", "These states are calculated without spin–orbit coupling, which would split Bi 6p and Se 4p.", "The remaining notes are on the crystal's structure and ground state.", "Without a U, r²SCAN+rVV10 can turn an insulating sulfide or selenide with moments into a metal, as r²SCAN did GaV₄S₈ in our tests, though most such metals had no gap in HSE06 either.", "r²SCAN+rVV10 can give a metal moments that are too large, or that the real one lacks, and can choose the wrong order."], "caution": "The crystal's structure or ground state is in some doubt; see the notes after the results.", "structure": {"cell": {"a": 7.137, "c": 18.988}, "sites": [["Bi", "3a", 0, 0, 0], ["Bi", "3a", 0, 0, 0.1991], ["Bi", "3a", 0, 0, 0.4889], ["Mn", "3a", 0, 0, 0.6903], ["Se", "9b", 0.006, 0.3813, 0.4286], ["Se", "9b", 0.0608, 0.6859, 0.2692]], "relaxed_in": "r²SCAN+rVV10", "starting_structure": "a calculated one from the Alexandria database"}, "values": {"filled_shells": {"Bi 6s": {"electrons_per_atom": 2.0, "centre_eV": -10.54, "lower_mark_eV": -13.8, "upper_mark_eV": -4.1}, "Bi 6p": {"electrons_per_atom": 2.3, "centre_eV": null, "lower_mark_eV": null, "upper_mark_eV": -1.8}, "Mn 3d": {"electrons_per_atom": 5.3, "centre_eV": -3.27, "lower_mark_eV": -4.4, "upper_mark_eV": -1.4}, "Se 4p": {"electrons_per_atom": 4.6, "centre_eV": -2.51, "lower_mark_eV": -5.1, "upper_mark_eV": -0.7}}, "states_at_the_fermi_level_per_eV_per_atom": 0.32, "mean_states_per_eV_per_atom_in_ranges_from_the_fermi_level": {"−1.5 to 0 eV": 0.67, "−0.3 to 0 eV": 0.39, "0 to 0.3 eV": 0.29, "0 to 1.5 eV": 0.092}, "shares_at_the_fermi_level_percent": {"Se 4p": 72, "Mn 3d": 16, "Bi 6p": 5, "Bi 6s": 4, "the rest": 4}, "states_at_the_fermi_level_per_eV_per_atom_of_its_element": {"Bi 6s": 0.042, "Bi 6p": 0.053, "Mn 3d": 0.5, "Se 4p": 0.38}}, "ground_state": {"method": "r²SCAN+rVV10", "program": "our DFT code", "energy_above_hull_meV_per_atom": 100, "magnetic_order": "ferromagnetic"}, "notes_on_the_results": {"notes": ["Part of Bi 6p lies far down, among the s bands, which pull its lower mark down to −11.3 eV, and can pull its centre too, which comes out at −4.19 eV, so neither is given as a value.", "Within 1.5 eV of the Fermi level the density of states, per eV and atom and averaged over about 0.1 eV, is highest (0.96) at −1.05 eV. Unaveraged, it is under 0.002, as in a gap or a very light band, from about +0.43 to +1.38 eV.", "The remaining notes are on the crystal's structure and ground state.", "The Mn ions lie on a symmetry axis and, by a rough count from the net moment, may have their d level partly filled. Uniform strains that split it led to no clearly lower state, but no run started from a Jahn–Teller distortion that alternates from ion to ion. So r²SCAN+rVV10 could have missed a gap that needs such a distortion, or an order of the orbitals or charges."]}, "run_times": {"this_property": ["Our DFT code, r²SCAN+rVV10 single point with density of states (10 atoms, 6×6×6 k-mesh, 11×11×11 k-mesh for the density of states, spin-polarised): 2.1 min on 16 vCPUs (AMD EPYC)."]}}